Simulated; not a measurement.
{"material": "amorphous AlBN₂ on InGaAs₂", "family": "amorphous insulators on silicon, germanium and other cubic channels", "design": {"channel": "InGaAs2", "host": "B", "guest": "Al", "share": 0.5, "nitrogen": 1}, "what": "one cell of amorphous AlBN₂", "formula": "Al37B37N74", "method": "Quenched from the melt with the learned potential PET-MAD, which also gave the vibrations, and relaxed with its cell in r²SCAN (our DFT code). The gap with vibrations is from one snapshot, so its difference from the gap at rest is noisy. A gap is at Γ. It passes over one filled level for every 20 anions, and up to as many empty ones that are spread over fewer than ten atoms. The optical permittivity is from r²SCAN in VASP.", "check_against_measurements": {"summary": "This method failed its check, against internal photoemission from one group on 12 channels and photoemission from seven groups on silicon. Between channels, a change in the insulator's conduction edge over the channel's valence edge was 0.68 eV off (root mean square), where 0.5 was allowed and predicting no change gives 0.70. A change of insulator was 0.69 eV off for electrons, against 0.64, and 0.87 for holes, against 0.92. Without silica, both were about twice as far off as predicting no change. Against internal photoemission, the conduction edges of insulators other than silica lay 0.5 eV too low on silicon, on average, and 0.5 eV too high on germanium. Barriers for holes were 0.7 eV too high on average, and Al₂O₃'s and HfO₂'s on silicon 0.9 to 2.3 eV too high. Nine of the alloy channels weren't compared, SiGe among them. The channel's gap, which the barrier for electrons subtracts, is unchecked, as are the density, the permittivity and the bonds.", "properties": {}}, "caveats": ["By our own rule, a cell is partly crystallised if its cations' strongest Bragg peak is over half a perfect crystal's. Glassy ones have 0.15 to 0.4 of it, and some lie between.", "The hybrid's gaps of these glasses can miss those of real films by about 2 eV either way. Silica's is 9.9 eV against a measured 8.9 (Afanas'ev and Stesmans, 2000)."], "quench_ps": 13.8, "partly_crystallised": false, "density_g_cm3": 2.356, "optical_permittivity_zz": 3.564, "gap_ev": {"r2scan": 3.124, "hse06": 3.918, "dielectric_dependent_pbe0": 4.929, "dielectric_dependent_pbe0_with_vibrations": 4.811}, "cations": {"Al": {"anions_around": 4.108, "median_bond_angstrom": 1.899}, "B": {"anions_around": 2.811, "median_bond_angstrom": 1.458}}, "largest_force_left_ev_angstrom": 0.048, "structure_from_learned_potential": {"lattice_angstrom": [[11.991, 0.0, 0.0], [0.0, 11.991, 0.0], [0.0, 0.0, 11.991]], "sites_fractional": [["Al", 0.0184, 0.0996, 0.4717], ["N", 0.1258, 0.0004, 0.0339], ["N", 0.7247, 0.3141, 0.1177], ["N", 0.7621, 0.3009, 0.5586], ["Al", 0.0283, 0.3146, 0.9311], ["N", 0.1433, 0.6471, 0.6644], ["N", 0.3236, 0.0756, 0.1456], ["B", 0.0356, 0.3537, 0.7183], ["B", 0.216, 0.3308, 0.6281], ["N", 0.6702, 0.7036, 0.5266], ["B", 0.827, 0.0609, 0.6786], ["N", 0.6561, 0.4371, 0.9636], ["B", 0.3713, 0.915, 0.3047], ["B", 0.1228, 0.5277, 0.6553], ["N", 0.6334, 0.8763, 0.6604], ["N", 0.7448, 0.471, 0.4018], ["Al", 0.6098, 0.611, 0.1298], ["Al", 0.1527, 0.2848, 0.3624], ["Al", 0.5317, 0.0094, 0.9605], ["Al", 0.7612, 0.7723, 0.2263], ["N", 0.3744, 0.5993, 0.7323], ["N", 0.4973, 0.5975, 0.3851], ["Al", 0.5675, 0.8452, 0.16], ["Al", 0.9147, 0.5642, 0.7425], ["Al", 0.7163, 0.0464, 0.116], ["Al", 0.6681, 0.5214, 0.707], ["Al", 0.7373, 0.8623, 0.9953], ["N", 0.8924, 0.566, 0.9007], ["N", 0.2848, 0.3759, 0.419], ["B", 0.4507, 0.8435, 0.9267], ["N", 0.5104, 0.5644, 0.0265], ["N", 0.1628, 0.228, 0.9198], ["B", 0.6892, 0.3612, 0.8746], ["Al", 0.9099, 0.9458, 0.2492], ["N", 0.3015, 0.4793, 0.1312], ["N", 0.2141, 0.1486, 0.3289], ["N", 0.6205, 0.7155, 0.2407], ["N", 0.8482, 0.8256, 0.3336], ["Al", 0.8567, 0.7153, 0.8752], ["Al", 0.3732, 0.0163, 0.7841], ["Al", 0.817, 0.4558, 0.2679], ["N", 0.7743, 0.1439, 0.7467], ["N", 0.3295, 0.2844, 0.6049], ["N", 0.026, 0.2541, 0.4366], ["N", 0.016, 0.0431, 0.8184], ["N", 0.4557, 0.8563, 0.2654], ["Al", 0.616, 0.1593, 0.7783], ["N", 0.8274, 0.098, 0.207], ["B", 0.9335, 0.8001, 0.0786], ["N", 0.2013, 0.8324, 0.11], ["B", 0.8586, 0.7983, 0.4376], ["B", 0.4638, 0.6494, 0.7994], ["B", 0.0743, 0.7327, 0.7145], ["Al", 0.6083, 0.7228, 0.9037], ["B", 0.1025, 0.9671, 0.7636], ["Al", 0.5991, 0.2593, 0.0323], ["N", 0.9234, 0.3309, 0.2622], ["N", 0.9334, 0.209, 0.0007], ["N", 0.2876, 0.9796, 0.3351], ["N", 0.5257, 0.2359, 0.6821], ["B", 0.9742, 0.5158, 0.9544], ["N", 0.6715, 0.2427, 0.9001], ["N", 0.7771, 0.0193, 0.9658], ["N", 0.4625, 0.7536, 0.8527], ["N", 0.8692, 0.7637, 0.5433], ["B", 0.408, 0.2337, 0.6916], ["N", 0.0989, 0.6384, 0.1476], ["N", 0.1524, 0.0296, 0.5017], ["B", 0.1564, 0.7335, 0.131], ["Al", 0.2757, 0.965, 0.0481], ["N", 0.5704, 0.1073, 0.0796], ["Al", 0.6311, 0.5677, 0.4582], ["Al", 0.5215, 0.7534, 0.3647], ["B", 0.9309, 0.2682, 0.368], ["B", 0.0138, 0.4178, 0.2531], ["B", 0.8605, 0.1069, 0.325], ["N", 0.1312, 0.3922, 0.2482], ["N", 0.0524, 0.4501, 0.0], ["N", 0.7153, 0.6916, 0.0192], ["N", 0.3801, 0.9461, 0.9319], ["Al", 0.9926, 0.1636, 0.7125], ["N", 0.1258, 0.2721, 0.6855], ["B", 0.3473, 0.5105, 0.7983], ["Al", 0.4295, 0.1806, 0.1279], ["N", 0.8277, 0.2022, 0.3941], ["N", 0.9033, 0.827, 0.967], ["N", 0.572, 0.5813, 0.8229], ["Al", 0.5845, 0.3119, 0.5702], ["Al", 0.304, 0.3953, 0.2533], ["N", 0.3018, 0.5827, 0.4844], ["Al", 0.3284, 0.2814, 0.9111], ["Al", 0.0631, 0.1144, 0.968], ["N", 0.7269, 0.8024, 0.8363], ["N", 0.3543, 0.1834, 0.7903], ["N", 0.5527, 0.8565, 0.0033], ["B", 0.5458, 0.9501, 0.7059], ["N", 0.7892, 0.606, 0.6678], ["N", 0.8311, 0.9417, 0.7207], ["N", 0.3014, 0.8201, 0.5746], ["N", 0.5548, 0.023, 0.8082], ["B", 0.6046, 0.8004, 0.5648], ["B", 0.5801, 0.5265, 0.9355], ["N", 0.3331, 0.4338, 0.8756], ["N", 0.502, 0.8176, 0.5062], ["B", 0.2762, 0.0783, 0.2533], ["N", 0.4803, 0.2896, 0.4559], ["N", 0.9953, 0.8728, 0.1492], ["Al", 0.8909, 0.9569, 0.8778], ["Al", 0.2865, 0.6764, 0.6152], ["N", 0.9427, 0.0325, 0.3633], ["N", 0.0817, 0.864, 0.692], ["B", 0.2139, 0.0514, 0.4043], ["B", 0.4126, 0.8658, 0.5745], ["B", 0.7928, 0.6272, 0.0826], ["B", 0.7779, 0.6858, 0.5825], ["Al", 0.8066, 0.296, 0.7097], ["N", 0.1994, 0.4477, 0.5974], ["B", 0.0988, 0.908, 0.0979], ["N", 0.0288, 0.4701, 0.7016], ["Al", 0.1534, 0.4906, 0.1195], ["Al", 0.2009, 0.9272, 0.6039], ["N", 0.9563, 0.5241, 0.2438], ["B", 0.7278, 0.412, 0.5025], ["Al", 0.8022, 0.1611, 0.9143], ["B", 0.4661, 0.2818, 0.3453], ["Al", 0.2038, 0.1669, 0.7816], ["B", 0.9827, 0.6208, 0.184], ["B", 0.3656, 0.313, 0.4944], ["N", 0.4379, 0.9509, 0.6582], ["N", 0.888, 0.691, 0.1339], ["N", 0.7283, 0.4018, 0.7742], ["N", 0.9644, 0.7138, 0.757], ["N", 0.8992, 0.1198, 0.5897], ["B", 0.7252, 0.8721, 0.7387], ["B", 0.2585, 0.4719, 0.4964], ["N", 0.9494, 0.2946, 0.7802], ["N", 0.4213, 0.2827, 0.2462], ["Al", 0.9297, 0.8339, 0.6621], ["N", 0.7472, 0.5228, 0.1371], ["Al", 0.8602, 0.239, 0.1439], ["B", 0.3995, 0.5887, 0.4313], ["N", 0.717, 0.8972, 0.1497], ["N", 0.2095, 0.0156, 0.7451], ["Al", 0.4019, 0.4541, 0.0255], ["B", 0.8261, 0.2085, 0.5112], ["N", 0.4409, 0.2935, 0.0182], ["N", 0.6278, 0.4583, 0.5683], ["B", 0.7131, 0.4227, 0.0715]]}, "structure_after_r2scan": {"lattice_angstrom": [[11.99, 0.205, -0.153], [0.205, 11.936, -0.008], [-0.153, -0.008, 11.995]], "sites_fractional": [["Al", 0.0218, 0.1018, 0.4749], ["N", 0.1245, 0.9995, 0.0399], ["N", 0.7227, 0.3114, 0.1181], ["N", 0.7601, 0.2994, 0.5574], ["Al", 0.0245, 0.3143, 0.9293], ["N", 0.1424, 0.6468, 0.6599], ["N", 0.325, 0.0741, 0.1496], ["B", 0.0362, 0.3553, 0.7139], ["B", 0.2148, 0.3286, 0.6249], ["N", 0.6688, 0.7071, 0.5209], ["B", 0.8274, 0.0624, 0.6817], ["N", 0.657, 0.4384, 0.9627], ["B", 0.3726, 0.9163, 0.3016], ["B", 0.1232, 0.5272, 0.6508], ["N", 0.6326, 0.8812, 0.656], ["N", 0.7426, 0.471, 0.4012], ["Al", 0.6107, 0.6143, 0.126], ["Al", 0.1541, 0.2859, 0.3647], ["Al", 0.5302, 0.0106, 0.9613], ["Al", 0.7644, 0.7704, 0.2277], ["N", 0.3708, 0.6, 0.7363], ["N", 0.4926, 0.6036, 0.3821], ["Al", 0.5708, 0.8493, 0.1581], ["Al", 0.9184, 0.5679, 0.737], ["Al", 0.7213, 0.0447, 0.1167], ["Al", 0.6667, 0.5225, 0.7057], ["Al", 0.7379, 0.8604, 0.995], ["N", 0.8896, 0.5658, 0.8933], ["N", 0.2855, 0.3757, 0.4185], ["B", 0.4502, 0.8468, 0.9254], ["N", 0.5078, 0.564, 0.0258], ["N", 0.1612, 0.2269, 0.9192], ["B", 0.6823, 0.3586, 0.8748], ["Al", 0.9171, 0.9418, 0.253], ["N", 0.3, 0.477, 0.1322], ["N", 0.2169, 0.1497, 0.3312], ["N", 0.6234, 0.7162, 0.2404], ["N", 0.8548, 0.8223, 0.3338], ["Al", 0.8606, 0.7169, 0.8709], ["Al", 0.3731, 0.0178, 0.7838], ["Al", 0.8192, 0.4597, 0.2707], ["N", 0.7739, 0.1453, 0.7492], ["N", 0.3286, 0.2816, 0.6034], ["N", 0.0282, 0.256, 0.4374], ["N", 0.0138, 0.0409, 0.822], ["N", 0.4588, 0.8625, 0.2583], ["Al", 0.6157, 0.1576, 0.7809], ["N", 0.8352, 0.0954, 0.2069], ["B", 0.9343, 0.7969, 0.0806], ["N", 0.2053, 0.8258, 0.1081], ["B", 0.8597, 0.7953, 0.4386], ["B", 0.4614, 0.6521, 0.7997], ["B", 0.0749, 0.7325, 0.712], ["Al", 0.6097, 0.7262, 0.8981], ["B", 0.1014, 0.9671, 0.7652], ["Al", 0.5973, 0.2559, 0.0357], ["N", 0.9253, 0.3316, 0.2598], ["N", 0.932, 0.2101, 0.9982], ["N", 0.2846, 0.9741, 0.3365], ["N", 0.5244, 0.2363, 0.6845], ["B", 0.9714, 0.516, 0.9517], ["N", 0.6663, 0.2409, 0.9035], ["N", 0.7789, 0.0186, 0.9674], ["N", 0.4613, 0.7591, 0.8477], ["N", 0.8675, 0.7615, 0.5452], ["B", 0.4074, 0.2323, 0.692], ["N", 0.0981, 0.6378, 0.1528], ["N", 0.1585, 0.034, 0.505], ["B", 0.1569, 0.7305, 0.1342], ["Al", 0.276, 0.9638, 0.0514], ["N", 0.5716, 0.1048, 0.0821], ["Al", 0.6284, 0.5699, 0.4556], ["Al", 0.5217, 0.7567, 0.3607], ["B", 0.9328, 0.2706, 0.3668], ["B", 0.0152, 0.4172, 0.2529], ["B", 0.8659, 0.106, 0.3263], ["N", 0.1327, 0.3899, 0.2468], ["N", 0.0497, 0.4489, 0.0011], ["N", 0.7127, 0.6908, 0.0188], ["N", 0.3783, 0.9512, 0.9322], ["Al", 0.9946, 0.1628, 0.7145], ["N", 0.1265, 0.2724, 0.6825], ["B", 0.3439, 0.5111, 0.8004], ["Al", 0.4303, 0.1775, 0.1307], ["N", 0.8326, 0.2042, 0.3937], ["N", 0.9049, 0.8236, 0.9682], ["N", 0.5713, 0.5842, 0.8222], ["Al", 0.5831, 0.3141, 0.5758], ["Al", 0.3022, 0.392, 0.254], ["N", 0.3039, 0.5804, 0.4871], ["Al", 0.3278, 0.2823, 0.9125], ["Al", 0.0641, 0.1136, 0.9673], ["N", 0.7266, 0.8023, 0.8333], ["N", 0.3539, 0.1841, 0.7905], ["N", 0.5537, 0.8569, 0.0014], ["B", 0.5434, 0.9535, 0.7032], ["N", 0.7877, 0.6036, 0.6643], ["N", 0.8295, 0.9423, 0.7221], ["N", 0.3033, 0.8182, 0.5785], ["N", 0.5543, 0.0225, 0.8089], ["B", 0.6032, 0.8064, 0.5597], ["B", 0.5789, 0.5289, 0.9346], ["N", 0.3296, 0.4348, 0.8775], ["N", 0.4988, 0.8247, 0.5008], ["B", 0.2766, 0.0773, 0.2558], ["N", 0.4809, 0.2851, 0.4598], ["N", 0.0, 0.8667, 0.1505], ["Al", 0.8928, 0.9552, 0.8808], ["Al", 0.2853, 0.675, 0.6164], ["N", 0.9478, 0.0287, 0.3684], ["N", 0.0816, 0.8651, 0.6908], ["B", 0.2162, 0.0521, 0.4065], ["B", 0.4107, 0.8676, 0.5737], ["B", 0.7924, 0.6258, 0.0821], ["B", 0.776, 0.6851, 0.5797], ["Al", 0.804, 0.2957, 0.7094], ["N", 0.1982, 0.4463, 0.5933], ["B", 0.1012, 0.9036, 0.0989], ["N", 0.0314, 0.4721, 0.6987], ["Al", 0.1515, 0.4894, 0.1197], ["Al", 0.2022, 0.928, 0.6077], ["N", 0.9578, 0.5261, 0.2507], ["B", 0.7237, 0.4111, 0.5003], ["Al", 0.8003, 0.1603, 0.9163], ["B", 0.4682, 0.2786, 0.3486], ["Al", 0.204, 0.169, 0.7821], ["B", 0.9832, 0.6215, 0.1894], ["B", 0.3657, 0.3091, 0.4946], ["N", 0.4342, 0.9557, 0.6558], ["N", 0.8869, 0.6901, 0.1355], ["N", 0.7148, 0.3946, 0.7718], ["N", 0.9665, 0.716, 0.7559], ["N", 0.8995, 0.1192, 0.5923], ["B", 0.724, 0.8743, 0.7374], ["B", 0.2594, 0.4717, 0.496], ["N", 0.9502, 0.2988, 0.775], ["N", 0.4233, 0.2801, 0.2485], ["Al", 0.9292, 0.8366, 0.6609], ["N", 0.75, 0.5211, 0.1364], ["Al", 0.8614, 0.2382, 0.1435], ["B", 0.3978, 0.5912, 0.4306], ["N", 0.7193, 0.8959, 0.149], ["N", 0.2063, 0.0164, 0.7468], ["Al", 0.4008, 0.4548, 0.028], ["B", 0.8279, 0.2075, 0.5117], ["N", 0.4405, 0.2921, 0.0211], ["N", 0.6239, 0.4605, 0.5649], ["B", 0.7121, 0.4208, 0.0719]]}, "run_times": ["r²SCAN and HSE06 on the channel's crystal in our DFT code (8 atoms): 279 s on 16 vCPUs (AMD EPYC).", "melt, quench and vibrations of the glass with PET-MAD, 6 runs (148 atoms): 2,502 to 3,909 s each on 4 vCPUs (AMD EPYC, Intel Xeon).", "r²SCAN relaxation of the glass in our DFT code, 6 runs (148 atoms): 142 to 265 s each on 16 vCPUs (AMD EPYC, Intel Xeon).", "levels of the glass in our DFT code, once with HSE06 and twice with dielectric-dependent PBE0, 6 runs (148 atoms): 156 to 377 s each on 16 vCPUs (AMD EPYC, Intel Xeon).", "melt and quench of the insulator on the channel with PET-MAD, 10 runs (308 atoms): 1,417 to 2,510 s each on 16 vCPUs (AMD EPYC).", "r²SCAN relaxation of the stack in our DFT code, 10 runs (308 atoms): 220 to 495 s each on 16 vCPUs (AMD EPYC, Intel Xeon)."]}